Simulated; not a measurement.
{"formula": "MnNi3Ga", "space_group": "C2/c", "property": "plasma frequency and Fermi velocity", "method": {"name": "r²SCAN", "program": "The DFT code and BoltzTraP2 26.3.1", "known_error": "In our tests on 28 metals, its plasma frequencies missed the measured ones by 13% in the median and were mostly too high, most of all in the magnets Fe and FeSn, at 1.7 and 2.6 times the measured."}, "notes": ["BoltzTraP2 interpolated the bands from 5480 irreducible k-points. The sums over the Fermi surface are at 300 K, without spin–orbit coupling. The plasma frequency is Drude's, unscreened. All electrons are taken to have one mean free path λ, which isn't calculated. Correlations that make electrons heavier are left out.", "These are the figures of the magnetic order that is given, and can change much with that order.", "The remaining notes are on the crystal's structure and ground state.", "r²SCAN can give a metal moments that are too large, or that the real one lacks, and can choose the wrong order."], "values": {"plasma_frequency_eV": 3.62, "rms_fermi_velocity_1e5_m_per_s": 3.35, "resistivity_times_mean_free_path_1e-16_ohm_m2": 13.3, "lowest_plasma_frequency_eV": 1.99, "highest_plasma_frequency_eV": 4.63, "resistivity_times_mean_free_path_along_best_axis_1e-16_ohm_m2": 8.77, "resistivity_times_mean_free_path_along_worst_axis_1e-16_ohm_m2": 37.5}, "structure": {"cell": {"a": 4.242, "b": 13.205, "c": 4.238, "beta": 102.11}, "sites": [["Mn", "4e", 0, 0.1473, 0.25], ["Ni", "4e", 0, 0.55, 0.25], ["Ni", "4e", 0, 0.7498, 0.25], ["Ni", "4e", 0, 0.9502, 0.25], ["Ga", "4e", 0, 0.3547, 0.25]], "relaxed_in": "r²SCAN", "starting_structure": "a calculated one from the Alexandria database"}, "ground_state": {"method": "r²SCAN", "program": "dft", "energy_above_hull_meV_per_atom": 51, "magnetic_order": "antiferromagnetic"}, "notes_on_the_results": {"notes": ["The plasma frequency is 4.63 eV along [10−1], 3.73 along [101] and 1.99 along b, with a root mean square of 3.62. On their own k-mesh, these sums have 0.52 states per eV and atom at the Fermi level.", "The resistivity times λ is 8.77 × 10⁻¹⁶ Ω m² along [10−1], 11.7 along [101] and 37.5 along b, with a harmonic mean of 13.3."]}, "run_times": {"this_property": ["r²SCAN single point with band energies, 42 runs (20 atoms, 384 k-points, spin-polarised): from 65 s (bands at 160 k-points) to 2.0 min (bands at 254 k-points) on 16 vCPUs (AMD EPYC), summing to 67 min.", "BoltzTraP2, band interpolation and Boltzmann transport, 4 runs (20 atoms, 26 bands): from 5 s (117 irreducible k-points) to 36 s (2,034 irreducible k-points) on 4 vCPUs (AMD EPYC), summing to 59 s.", "BoltzTraP2, band interpolation and Boltzmann transport (20 atoms, 26 bands, 5,480 irreducible k-points): 69 s on 32 vCPUs (AMD EPYC).", "Together these used 19 vCPU-hours."]}}